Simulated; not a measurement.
{"formula": "La2Cu", "space_group": "I4/mmm", "property": "orbital make-up of the electronic states", "method": {"name": "r²SCAN, with Löwdin's projections of the states", "program": "our DFT code", "known_error": "In our tests on 61 crystals, our DFT code and VASP agreed within 0.05 eV on a centre and 1 point on a share nine times in ten, but another choice of orbitals often changes a share by 10 to 60% of itself, and typically moves a centre by 0.1 eV, or by 0.3 for an early metal's d and 0.7 for a metal's p."}, "notes": ["Our DFT code projects the states on free atoms' orbitals, made orthogonal by Löwdin's method, and our own script averages over energy, so counts and shares are approximate.", "A shell's centre is the mean energy of the middle 80% of its filled states, over all its element's atoms, and its marks are the means around their 10% and 90% points. Its count includes its share of the bonds, so a formally empty shell has one too.", "Energies are from the Fermi level, and states are counted down to −12 eV, or −17 for La 5d. A shell may have gaps between its marks, so its centre is a mean and needn't be a level. Weight in a distant band can pull a mark far out, and the centre too.", "Densities of states are of both spins, and are converged to about 5%, except beside narrow peaks and in dips. Those at the Fermi level are averaged over about 0.1 eV, so beside a steep edge they take in its tail.", "The rest of the states lies in shells that aren't named, such as most elements' outer s, or in no orbital, as between the atoms. Most metals' empty p shells aren't projected on, so their neighbours' counts and shares take in part of that weight.", "The d shell of La is wide enough to take in part of the neighbours' states, so its weight in the filled states and at the Fermi level can be too high.", "The f shell of La is empty in the free atom, so its count is mixed in from other states, and its weight in the filled states and at the Fermi level depends much on the projection.", "The remaining notes are on the crystal's structure and ground state.", "r²SCAN can give a metal moments that are too large, or that the real one lacks, and can choose the wrong order."], "caution": "The crystal's structure or ground state is in some doubt; see the notes after the results.", "structure": {"cell": {"a": 3.716, "c": 12.585}, "sites": [["La", "4e", 0, 0, 0.3623], ["Cu", "2a", 0, 0, 0]], "relaxed_in": "r²SCAN", "starting_structure": "a calculated one from the Alexandria database"}, "values": {"filled_shells": {"La 5d": {"electrons_per_atom": 2.3, "centre_eV": -1.34, "lower_mark_eV": -3.4, "upper_mark_eV": -0.2}, "La 4f": {"electrons_per_atom": 0.1, "centre_eV": -1.06, "lower_mark_eV": -3.1, "upper_mark_eV": -0.1}, "Cu 3d": {"electrons_per_atom": 9.7, "centre_eV": -3.0, "lower_mark_eV": -3.3, "upper_mark_eV": -2.7}}, "states_at_the_fermi_level_per_eV_per_atom": 0.98, "mean_states_per_eV_per_atom_in_ranges_from_the_fermi_level": {"−1.5 to 0 eV": 0.97, "−0.3 to 0 eV": 1.03, "0 to 0.3 eV": 0.9, "0 to 1.5 eV": 1.24}, "shares_at_the_fermi_level_percent": {"La 5d": 72, "La 4f": 8, "Cu 3d": 5, "the rest": 16}, "states_at_the_fermi_level_per_eV_per_atom_of_its_element": {"La 5d": 1.06, "La 4f": 0.11, "Cu 3d": 0.14}}, "ground_state": {"method": "r²SCAN", "program": "our DFT code", "energy_above_hull_meV_per_atom": 35, "magnetic_order": "ferromagnetic"}, "notes_on_the_results": {"notes": ["Within 1.5 eV of the Fermi level the density of states, per eV and atom and averaged over about 0.1 eV, is highest (2.02) at the upper end of that range. Within 1.5 eV of the Fermi level it is lowest (0.67) at the lower end of that range.", "The remaining notes are on the crystal's structure and ground state.", "The crystal's relaxation began in space group C2/m with 6 atoms in the primitive cell, and ended within 0.03 Å of the higher symmetry of space group I4/mmm.", "The crystal lies 35 meV per atom above another structure of this formula, one built by analogy with a form of La₂Au, in space group Pnma."]}, "run_times": {"this_property": ["Our DFT code, r²SCAN single point with density of states, 2 runs (6 atoms, 500 k-points, 2,916-point k-mesh for the density of states, spin-polarised): 92 s to 1.9 min each on 16 vCPUs (AMD EPYC)."]}}